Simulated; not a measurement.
{"formula": "TiNb2Ge2", "space_group": "P4/mbm", "property": "orbital make-up of the electronic states", "method": {"name": "r²SCAN, with Löwdin's projections of the states", "program": "our DFT code", "known_error": "In our tests on 61 crystals, our DFT code and VASP agreed within 0.05 eV on a centre and 1 point on a share nine times in ten, but another choice of orbitals often changes a share by 10 to 60% of itself, and typically moves a centre by 0.1 eV, or by 0.3 for an early metal's d and 0.7 for a metal's p."}, "notes": ["Our DFT code projects the states on free atoms' orbitals, made orthogonal by Löwdin's method, and our own script averages over energy, so counts and shares are approximate.", "A shell's centre is the mean energy of the middle 80% of its filled states, over all its element's atoms, and its marks are the means around their 10% and 90% points. Its count includes its share of the bonds, so a formally empty shell has one too.", "Energies are from the Fermi level, and states are counted down to −17 eV. A shell may have gaps between its marks, so its centre is a mean and needn't be a level. Weight in a distant band can pull a mark far out, and the centre too.", "Densities of states are of both spins, and are converged to about 5%, except beside narrow peaks and in dips. Those at the Fermi level are averaged over about 0.1 eV, so beside a steep edge they take in its tail.", "The rest of the states lies in shells that aren't named, such as most elements' outer s, or in no orbital, as between the atoms. Most metals' empty p shells aren't projected on, so their neighbours' counts and shares take in part of that weight."], "structure": {"cell": {"a": 6.776, "c": 3.575}, "sites": [["Ti", "2a", 0, 0, 0], ["Nb", "4h", 0.1694, 0.6694, 0.5], ["Ge", "4g", 0.3671, 0.8671, 0]], "relaxed_in": "r²SCAN", "starting_structure": "a calculated one from the Alexandria database"}, "values": {"filled_shells": {"Ti 3d": {"electrons_per_atom": 2.8, "centre_eV": -1.8, "lower_mark_eV": -4.6, "upper_mark_eV": -0.6}, "Nb 4d": {"electrons_per_atom": 4.5, "centre_eV": -2.58, "lower_mark_eV": -6.4, "upper_mark_eV": -0.8}, "Ge 4s": {"electrons_per_atom": 1.2, "centre_eV": -9.92, "lower_mark_eV": -11.6, "upper_mark_eV": -6.9}, "Ge 4p": {"electrons_per_atom": 2.9, "centre_eV": -3.98, "lower_mark_eV": -6.7, "upper_mark_eV": -2.1}}, "states_at_the_fermi_level_per_eV_per_atom": 0.27, "mean_states_per_eV_per_atom_in_ranges_from_the_fermi_level": {"−1.5 to 0 eV": 0.57, "−0.3 to 0 eV": 0.25, "0 to 0.3 eV": 0.38, "0 to 1.5 eV": 0.71}, "shares_at_the_fermi_level_percent": {"Nb 4d": 50, "Ti 3d": 39, "Ge 4p": 6, "Ge 4s": 1, "the rest": 4}, "states_at_the_fermi_level_per_eV_per_atom_of_its_element": {"Ti 3d": 0.54, "Nb 4d": 0.34, "Ge 4s": 0.003, "Ge 4p": 0.043}}, "ground_state": {"method": "r²SCAN", "program": "our DFT code", "energy_above_hull_meV_per_atom": 21, "magnetic_order": "none"}, "notes_on_the_results": {"notes": ["Within 1.5 eV of the Fermi level the density of states, per eV and atom and averaged over about 0.1 eV, is highest (1.15) at −1.00 eV. It stays above half of that from −1.38 to −0.73 eV. Within 1.5 eV of the Fermi level it is lowest (0.24) at −0.15 eV."]}, "run_times": {"this_property": ["Our DFT code, r²SCAN single point with density of states (10 atoms, 360 k-points, 1,800-point k-mesh for the density of states): 19 s on 16 vCPUs (AMD EPYC)."]}}